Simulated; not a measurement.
{"formula": "CaScAuSn", "space_group": "F-43m", "property": "optical response and colour of a metal", "method": {"name": "r²SCAN", "program": "dft", "known_error": "In our tests on 21 metals, its reflectance near 633 nm missed the measured one by 4 percentage points in the median, but by 19 to 28 in copper, TiN and AuAl₂, and in an earlier test by 38 in VN."}, "notes": ["The spectrum is that of independent particles, without local fields or spin–orbit coupling. The free electrons' damping isn't calculated, but taken as 0.1 eV. The transitions between bands are smeared by 0.1 eV, and their lifetimes, which would smooth peaks and dips, are left out.", "A reflectance is a flat surface's at normal incidence, and the colour is that of its mirror reflection in daylight. They and ε are means over polarisations. The film is free-standing and has that mean ε, and the sunlight is AM1.5G. The sphere is far smaller than the wavelength, and a value for a range is a mean over photon energy. The dip is the lowest clear local minimum from 390 to 750 nm, and its place is only rough.", "r²SCAN puts the filled d bands of Au too high, so any transitions from them begin too low, in a true metal by some tenths of an eV.", "The lowest plasmon is taken as the first energy at which ε₁ rises through zero with an ε₂ under 2, or under 5 if that zero is sharp. The strongest peak of energy loss can lie far higher. Over 8 eV ε₁ often grazes zero, so the plasmon can be many eV wide, and another zero could have counted. Its energy hasn't been tested against measurement."], "structure": {"cell": {"a": 7.186}, "sites": [["Ca", "4a", 0, 0, 0], ["Sc", "4b", 0.5, 0.5, 0.5], ["Au", "4c", 0.25, 0.25, 0.25], ["Sn", "4d", 0.75, 0.75, 0.75]], "relaxed_in": "r²SCAN", "starting_structure": "a calculated one from the Alexandria database"}, "values": {"unscreened_plasma_energy_of_free_electrons_eV": 4.1, "lowest_plasmon_eV": 12.03, "interband_onset_eV": null, "reflectance_percent": {"450 nm": 48, "550 nm": 49, "633 nm": 44, "650 nm": 44}, "permittivity_at_633_nm": {"ε1": 2.8, "ε2": 13}, "dip_in_reflectance": {"wavelength_nm": 630, "reflectance_percent": 44}, "interband_ε2": {"0.5 eV": 20, "0.75 eV": 28, "1 eV": 37, "1.25 eV": 21, "1.5 eV": 17, "2 eV": 14, "3 eV": 14, "5 eV": 6.2}, "colour_CIELAB": {"L*": 75, "a*": -4, "b*": -1, "C*": 4}, "sunlight_absorbed_by_an_opaque_piece_percent": 45, "daylight_through_a_10_nm_film_percent": 28, "absorption_of_a_small_sphere_in_water_um2_per_um3": {"400 to 700 nm": 17, "700 to 1350 nm": 7.4}, "mean_interband_ε2_from_800_to_2500_nm": 26}, "ground_state": {"method": "r²SCAN", "program": "dft", "energy_above_hull_meV_per_atom": 120, "magnetic_order": "none"}, "notes_on_the_results": {"notes": ["The mean ε₁ first rises through zero at 0.72 eV, but with an ε₂ of 29 that is too damped to count as a plasmon. The lowest zero that is sharp, or has little loss, is the plasmon at 12.03 eV.", "Up to 8 eV, the mean ε₂ of the transitions between bands has local peaks of 41 at 0.9 eV, 17 at 2.3 eV and 10 at 5.4 eV. It is already over 1 at 0.3 eV, the lowest energy that is looked at, so no onset is given. A clear window, in which it stays under 1 just above the plasmon, is looked for only where the plasmon lies under 5 eV.", "Between 0.5 and 5 eV, a small sphere of it in water absorbs with its most prominent peak at 4.32 eV, where its cross-section for each volume is 78 μm² per μm³ and ε is −2.0 + 5.5i. The sphere's plasmon needs ε₁ near −3.5 and a small ε₂."]}, "run_times": {"this_property": ["r²SCAN single point with independent-particle optics (4 atoms, 9×9×9 k-mesh, 65 bands, k·p interpolation between the k-points): 19 s on 4 vCPUs (AMD EPYC)."]}}